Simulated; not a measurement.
{"formula": "YZrAu", "space_group": "P2_1/m", "property": "plasma frequency and Fermi velocity", "method": {"name": "r²SCAN", "program": "The DFT code and BoltzTraP2 26.3.1", "known_error": "In our tests on 28 metals, its plasma frequencies missed the measured ones by 13% in the median and were mostly too high, most of all in the magnets Fe and FeSn, at 1.7 and 2.6 times the measured."}, "notes": ["BoltzTraP2 interpolated the bands from 1086 irreducible k-points. The sums over the Fermi surface are at 300 K, without spin–orbit coupling. The plasma frequency is Drude's, unscreened. All electrons are taken to have one mean free path λ, which isn't calculated. Correlations that make electrons heavier are left out.", "These are the figures of the magnetic order that is given, and can change much with that order."], "caution": "The crystal's structure or ground state is in some doubt; see the notes after the results.", "values": {"plasma_frequency_eV": 3.02, "rms_fermi_velocity_1e5_m_per_s": 3.2, "resistivity_times_mean_free_path_1e-16_ohm_m2": 19.1, "lowest_plasma_frequency_eV": 1.7, "highest_plasma_frequency_eV": 3.67, "resistivity_times_mean_free_path_along_best_axis_1e-16_ohm_m2": 12.5, "resistivity_times_mean_free_path_along_worst_axis_1e-16_ohm_m2": 52.2, "spin_polarisation_of_current_percent": -4}, "structure": {"cell": {"a": 3.722, "b": 4.71, "c": 8.222, "beta": 93.75}, "sites": [["Y", "2e", 0.2191, 0.25, 0.1497], ["Zr", "2e", 0.7554, 0.25, 0.5281], ["Au", "2e", 0.278, 0.25, 0.7832]], "relaxed_in": "r²SCAN", "starting_structure": "a calculated one from the Alexandria database"}, "ground_state": {"method": "r²SCAN", "program": "dft", "energy_above_hull_meV_per_atom": 81, "magnetic_order": "ferromagnetic", "kind_of_order_is_decided_in_this_method": false}, "notes_on_the_results": {"notes": ["The plasma frequency is 3.67 eV at 2° from a, 3.31 along b and 1.70 at 2° from the normal to the ab plane, with a root mean square of 3.02.", "The resistivity times λ is 12.5 × 10⁻¹⁶ Ω m² at 3° from a, 17.4 along b and 52.2 at 3° from the normal to the ab plane, with a harmonic mean of 19.1.", "The mean plasma frequency is 2.09 eV for the majority spin and 2.18 eV for the minority spin, which add in squares. In these sums the two spins have 0.43 and 0.38 states per eV and atom, with root-mean-square velocities of 3.04 and 3.36 × 10⁵ m/s. With one relaxation time, the current's spin polarisation is 4%, in favour of the minority spin.", "The remaining notes are on the crystal's structure and ground state.", "The magnetic order is undecided, since the lowest states are too close to rank with confidence. DFT often gives a metal weak moments that the real one lacks, so this one's may not be real."]}, "run_times": {"this_property": ["r²SCAN single point with band energies, 6 runs (6 atoms, 640 k-points, spin-polarised): from 23 s (bands at 148 k-points) to 47 s (bands at 543 k-points) on 16 vCPUs (Intel Xeon), summing to 3.7 min.", "BoltzTraP2, band interpolation and Boltzmann transport, 3 runs (6 atoms, 13 bands): from 6 s (148 irreducible k-points) to 9 s (1,086 irreducible k-points) on 4 vCPUs (AMD EPYC), summing to 21 s.", "Together these used 61 vCPU-minutes."]}}